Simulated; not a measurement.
{"formula": "Rb2NaAl6F21", "space_group": "C2", "property": "point defect", "of": {"defect": "Al vacancy", "site": ["Al", "4c", 0.1867, 0.7162, 0.3069]}, "method": {"name": "r²SCAN supercell at one k-point, searched from several starting structures in PBEsol, corrected for its size, and set against HSE06's band edges", "program": "VASP 6.6.1, with our DFT code for the band edges and the permittivity, and pydefect 0.10.1 for the correction"}, "notes": ["Charges from +3 to −3 were calculated, in a supercell of 90 atoms whose images lie 10.1 Å apart. There, at one mean-value k-point, away from Γ, VASP relaxed 63 defect structures with PBEsol, and then, with r²SCAN, the best at each charge that the defect held. A relaxation stops, often at its first step in the second functional, once it is predicted to gain under 4 meV more in the first or 8 meV in the second, and that gain is counted. One that runs out of steps may have up to 50 meV left. The size correction (after Kumagai and Oba) uses a static permittivity taken as 4.8 to 11.7 by axis. In our DFT code's perturbation theory with r²SCAN a polar vibration is imaginary, at 25i cm⁻¹, so the crystal has no static permittivity of its own, and that vibration is taken as real and very soft. Of two sites it is on the one that is lowest at a charge of −3, by 0.44 eV in PBEsol. Its other charges were started only there, and on another site its levels may differ.", "Only the nearest neighbours are listed, so longer bonds may be left out.", "The remaining notes are on the crystal's structure and ground state.", "The gap of a halide in r²SCAN is typically 25 to 35% too narrow, by our tests."], "caution": "Some of these results are doubtful; see the notes after them.", "structure": {"cell": {"a": 12.044, "b": 6.976, "c": 10.148, "beta": 113.19}, "sites": [["Rb", "4c", 0.1369, 0, 0.9066], ["Na", "2a", 0, 0.4787, 0], ["Al", "4c", 0.0635, 0.4653, 0.6909], ["Al", "4c", 0.1867, 0.7162, 0.3069], ["Al", "4c", 0.1867, 0.2156, 0.3099], ["F", "2b", 0, 0.5127, 0.5], ["F", "4c", 0.0347, 0.6492, 0.2863], ["F", "4c", 0.0525, 0.2841, 0.3395], ["F", "4c", 0.1076, 0.224, 0.1252], ["F", "4c", 0.1231, 0.4226, 0.8757], ["F", "4c", 0.1454, 0.9649, 0.3118], ["F", "4c", 0.1401, 0.7172, 0.12], ["F", "4c", 0.1603, 0.2835, 0.6642], ["F", "4c", 0.1754, 0.6498, 0.7119], ["F", "4c", 0.2305, 0.7047, 0.4989], ["F", "4c", 0.2308, 0.4658, 0.3133]], "relaxed_in": "r²SCAN", "starting_structure": "a calculated one from the Open Quantum Materials Database"}, "values": {"stable_charges": null, "transition_levels": null, "formation_energy_with_fermi_level_at_valence_band_top_eV": null, "formation_energy_with_fermi_level_in_mid_gap_eV": null}, "ground_state": {"method": "r²SCAN", "program": "our DFT code", "energy_above_hull_meV_per_atom": 1, "magnetic_order": "none"}, "notes_on_the_results": {"notes": ["By its imaginary polar vibration the perfect crystal would distort at 0 K, and these numbers are for the undistorted form.", "The band edges are HSE06's, by our DFT code, 9.6 eV apart. Aligned by the mean electrostatic potential, HSE06's valence-band top lies 1.14 eV below r²SCAN's, and its conduction-band bottom 0.19 eV above r²SCAN's, whose gap is 8.24 eV with the supercell's settings. Unless it is said below, a deep level stays put while those edges move, so its depth changes by that edge's shift.", "The defect's levels aren't settled, since at a charge of +3, +1, −1 and −2 a run didn't finish or didn't settle.", "The study goes on without counting those runs of the defect, so none of the numbers below is settled. That leaves no calculated state at a charge of +1, though one there may be stable. It may lie far lower, so any formation energy below may be far too high, and any charge beyond those that were calculated is a guess. As the Fermi level rises through the gap, the defect's charge goes from +2 to 0, then −2, then −3. (+2/0) isn't settled: at a charge of +1, a state that holds its electron may be missing. Whatever that state's energy, the charges +2 and 0 cross 1.22 eV above the valence-band top and 8.34 eV below the conduction-band bottom. The charge of 0 may not be stable at all, since the state at a charge of +1 may lie lower. (0/−2) isn't settled: at a charge of −1, a state that holds its hole may be missing. The charge of 0 may not be stable at all, since the state at a charge of −1 may lie lower. (−2/−3) lies 6.08 eV above the valence-band top and 3.49 eV below the conduction-band bottom: its hole traps itself on a single F (one with 1 Na and 3 Rb neighbours). That comes from the closed shell's own orbital, counted from the band edge, which avoids the self-interaction that spreads such a carrier. This level moves with that edge, so HSE06's shift is no part of its depth.", "At a charge of −3, one F atom nearby moves 1.0 Å away from the site, and then has 1 Na at 2.15 Å and 3 Rb at 2.49 to 2.84 Å, while 2 other F atoms move 0.6 Å. At a charge of 0, with one unpaired electron and 84% of the atoms' spin on five F, one F atom nearby moves 2.6 Å, into the empty site, and then has 1 F at 1.73 Å and 1 Al at 1.82 Å, while one other F atom moves 1.5 Å, and two F have formed a bond of 1.63 Å. At a charge of +2, with one unpaired electron and 95% of the atoms' spin on six F, one F atom nearby moves 2.5 Å, into the empty site, and then has 1 F at 1.73 Å and 1 Al at 1.85 Å, while one other F atom moves 1.4 Å, and two F have formed a bond of 1.65 Å. At a charge of −2 the defect has the trapped hole. 96% of its orbital is on one F. The F's bond to Na, of 2.15 Å, lengthens by 0.14 Å, and its 3 bonds to Rb, of 2.49 to 2.84 Å, lengthen by between 0.29 and 0.66 Å. The F moves 0.36 Å relative to those neighbours.", "Formation energy, not settled: 0.32 eV with the Fermi level in mid-gap (3.66 eV at the valence-band top and −12.74 eV at the conduction-band bottom), under the conditions of growth that favour the defect most, with a chemical potential, counted from the element at 0 K, of −12.21 eV for Al, in equilibrium with F₂ gas at 1000 K and 1 bar and solid AlF₃ from the Materials Project. Under the conditions that favour it least, it costs 12.21 eV more. Where the energy is below zero, the defect would form until it had moved the Fermi level. These energies put the crystal 1 meV per atom above its competing phases of other formulas, which is within the functional's error, so it is taken as level with them, which narrows the chemical potentials' range or fixes them.", "At a charge of −2 the defect can capture an electron from the conduction-band bottom, which frees 3.49 eV. Its luminescence isn't settled, since its levels aren't, so these numbers are only for information. The atoms then move, by 8.3 amu^½ Å in mass-weighted distance, and give 1.71 eV to phonons, so the emission peaks at 1.78 eV. Of that relaxation, 0.61 eV is the correction for the cell's size, mostly for the ions' polarisation beyond it. The motion and its forces are only those within the cell. By the forces that set off that motion, the phonons' mean energy is 35 meV, and so the Huang–Rhys factor is 48. That makes the band 0.58 eV wide at half its height in the cold, and 0.75 eV at 300 K. The two states' parabolas cross 0.46 eV up, which is the classical barrier to capture without light. Any error in HSE06's gap passes into these energies.", "At a charge of +3, +1 and −1 at least one starting structure didn't settle, or rearranged the whole cell, and is left out. It didn't settle on every site, so a lower one may have been missed. At a charge of −1 or above, the vacancy's holes can bond the anions around it in many ways. So further starting structures brought those anions together, or moved one towards the empty site. The most promising new structures, if any, were also relaxed in r²SCAN, and count where it finds them clearly lower. A still lower one isn't ruled out.", "These further numbers aren't settled. A state at a charge of −1 isn't counted, since this method can't put a further, loosely held hole on the same footing as the trapped first one. If it is counted, then by r²SCAN's own states, at +3, +2, 0, −1 and −3, without the trapped one, (0/−1) lies 2.50 eV above the valence-band top, and (−1/−3) lies 3.68 eV above the valence-band top."], "on_the_method": {"known_error": "This sort of defect wasn't checked systematically, but donors' levels deeper than 0.1 eV were 0.4 eV from measured ones on average, and anion vacancies' 0.6 eV; formation energies were 0.5 eV off for Schottky and Frenkel pairs, nearly all in halides, and a like calculation of neutral oxygen vacancies was 0.8 eV off."}}, "run_times": {"this_property": ["Our DFT code, r²SCAN single point (30 atoms, 24 k-points): 16 s on 4 vCPUs (Intel Xeon).", "Our DFT code, HSE06 single point with band energies (30 atoms, 15 k-points, bands at 1 k-point): 95 s on 16 vCPUs (Intel Xeon).", "Our DFT code, r²SCAN single point with band energies (30 atoms, 63 k-points, bands at 4 k-points): 8 s on 16 vCPUs (AMD EPYC).", "Our DFT code, r²SCAN DFPT Γ-point phonons, permittivity and Born charges with their ground state (30 atoms, 24 k-points, further k-points of its own for the field's response): 1.7 min on 16 vCPUs (Intel Xeon).", "pydefect, finite-size charge corrections, 56 runs: 2 to 4 s each on 4 vCPUs, summing to 2.3 min.", "Its runs, timed or not, include those on the perfect crystal, and any on an element, but not those behind its hull of competing phases."]}}